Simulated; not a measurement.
{"formula": "Pr(OH)3", "space_group": "P6_3/m", "property": "lattice thermal conductivity", "of": {"temperature_K": 300}, "method": {"name": "the phonons' Boltzmann equation with three-phonon, four-phonon and isotope scattering, and wave-like tunnelling between branches, on forces from r²SCAN", "program": "Our DFT code, phono3py 4.13 and FourPhonon 1.3, with our own scripts for the force constants", "known_error": "In our tests near 300 K, some in PBEsol, crystals that were too anharmonic for this method or had imaginary modes came out at 0.3 to 4 times the measured value."}, "notes": ["The crystal is taken as perfectly ordered, and any mixing of its elements on one kind of site, as in a solid solution, would usually lower the conductivity, and greatly if their masses differ widely.", "Wavevectors q are in the reciprocal axes of the conventional cell.", "Our tests of these vibrations against measurement had no crystal with a partly filled 4f shell in the core.", "The remaining notes are on the crystal's structure and ground state.", "Pr is calculated as trivalent, with its 4f electrons held in the core, so their moment and levels are left out. Its PAW file is pslibrary's, regenerated with an added f projector that was set by agreement with VASP.", "Pr's filled 4f level can really lie above the anions' bands, and narrow the gap greatly.", "The gap in r²SCAN is usually too narrow, unless a real 4f level lies inside it."], "caution": "Some of these results are doubtful; see the notes after them.", "values": {"conductivity_W_per_m_K": null}, "structure": {"cell": {"a": 6.494, "c": 3.773}, "sites": [["Pr", "2c", "1/3", "2/3", 0.25], ["O", "6h", 0.3921, 0.0819, 0.25], ["H", "6h", 0.2749, 0.1313, 0.25]], "relaxed_in": "r²SCAN", "starting_structure": "a calculated one from the Materials Project"}, "ground_state": {"method": "r²SCAN", "program": "our DFT code", "energy_above_hull_meV_per_atom": 0, "magnetic_order_without_4f_moments": "none"}, "notes_on_the_results": {"notes": ["The conductivity isn't settled, since the calculation gives its phonons a mean width of 84.9% of their frequencies, counting none as over 100%, which is too wide for the method, whose limit is 8%. That width may be the method's error, since the crystal has stiff bonds, with phonons up to 3803 cm⁻¹, and where such bonds swing, as in a molecular ion, this method can overstate four-phonon scattering. Without four-phonon scattering, whose calculated rates are unsure once they are so high, the mean width would be 5.8%. The fitted force constants give no imaginary phonon.", "The solution itself came to 1.36 W/(m K), as a mean over directions. That and the figures below may be far off, and count as no values. In our tests, crystals that were too anharmonic mostly came out at 0.4 to 0.9 times their measured conductivities, but CuI at 4 times. The force constants were fitted to the forces in 86 randomly displaced supercells, with Born charges found by perturbation theory in our DFT code with r²SCAN.", "By direction, the solution came to 1.78 W/(m K) in the plane of a and b, and 0.51 along c.", "The heat capacity is 2.75 MJ/(m³ K). In displacements as large as classical thermal motion's, the cubic forces are 19% of the harmonic ones. The strongest bonds set that figure, which says little of a loosely held atom. Over all the modes, most of which carry little heat, the phonons' widths are on average 84.9% of their frequencies, and would be 5.8% without four-phonon scattering. Four-phonon collisions make 76% of the scattering of those that carry the heat.", "Half of the heat is carried by phonons below 44 cm⁻¹, and nine tenths below 156, in a spectrum that reaches 3803 and whose widest gap runs from 754 to 3793. Half is carried by free paths of over 7.8 nm, in modes that hold 0.18% of the heat capacity. Half is carried by phonons that are faster than 2.8 km/s, and half by those that live longer than 2.2 ps. These medians follow whichever modes still carry the heat, so more scattering can raise them. Those figures are of the mean over directions. In the worst one, half of the heat is carried by modes that hold 0.59% of the heat capacity, and the carriers' velocities have a median component that way of 2.7 km/s, and their lifetimes a median of 0.28 ps. In the best, those are 0.05%, 2.4 km/s and 3.4 ps.", "By frequency, in steps of 25 cm⁻¹ from zero, the shares of the heat are 15, 42, 18, 5, 6, 4, 3, 2 and 1%, with 5% above 225. By branch, counted from the lowest at each wavevector, the first 6 carry 2, 33, 45, 5, 6 and 4%, and the other 36 together 5%.", "These are the 8 modes with the largest shares of the heat on this mesh of 539 wavevectors, each with its number of equivalent wavevectors, its frequency, speed and lifetime, and their joint share: branch 3 at q = (1/7, 0, 0), ×6, 39 cm⁻¹, 4.4 km/s, 5.0 ps, 25.9%; branch 2 at q = (1/7, 0, 0), ×6, 20 cm⁻¹, 2.3 km/s, 10 ps, 14.3%; branch 3 at q = (2/7, 0, 0), ×6, 74 cm⁻¹, 3.8 km/s, 2.0 ps, 5.3%; branch 3 at q = (0, 0, 1/11), ×2, 47 cm⁻¹, 5.7 km/s, 1.5 ps, 4.6%; branch 2 at q = (1/7, 1/7, 0), ×6, 37 cm⁻¹, 2.7 km/s, 3.0 ps, 4.3%; branch 3 at q = (1/7, 0, 1/11), ×12, 55 cm⁻¹, 4.7 km/s, 0.36 ps, 3.8%; branch 2 at q = (1/7, 2/7, 0), ×6, 52 cm⁻¹, 2.7 km/s, 2.3 ps, 3.0%; branch 2 at q = (2/7, 0, 0), ×6, 37 cm⁻¹, 1.6 km/s, 5.5 ps, 2.7%. The modes nearest Γ also stand for the longer waves that the mesh misses, so their shares, and those of the lowest frequencies, depend on the mesh. The four-phonon rates are sampled at random, so the lifetime and share of a mode that is scattered mostly that way can be far off.", "It would be 183% higher without four-phonon scattering, the same with one isotope of each element, and the same by relaxation times. The rise without four-phonon scattering is more than those collisions' share suggests, partly since it rests on modes with little other scattering, which are sampled coarsely. Tunnelling between modes gives 84% of it, or 1.1 W/(m K), which is left out of the shares of the heat above. Our own correction for the longest sound waves, which phono3py's mesh samples poorly, gives 4% of the conductivity. In grains of 100 nm, whose walls scatter every phonon, it is 1.33 W/(m K), or 98% as much. Of the heat in those grains, tunnelling aside, half is carried below 47 cm⁻¹ and nine tenths below 161, and the lowest three branches carry 78%. With the bulk crystal's tunnelling, the conductivity within such a grain is 1.74 W/(m K) along a, 1.74 along b and 0.51 along c. Tunnelling isn't calculated again for the mean values without four-phonon scattering, with one isotope of each element and in grains, but is held at 1.1 W/(m K).", "By the fitted force constants, the lowest optical mode at Γ is 118 cm⁻¹, moving the atoms mostly along c, with 95% of its kinetic energy on Pr; and the lowest mode of the waves that double the cell, at M, is 47 cm⁻¹, moving the atoms mostly perpendicular to c, with 73% of its kinetic energy on Pr and 25% on O.", "At 300 K its phonons are strongly damped. Heat then also shifts their frequencies, which is left out, and can change the value by a third or more. The widths and the four-phonon share may be too high, and the conductivity too low, since the crystal has stiff bonds, with phonons up to 3803 cm⁻¹, and where such bonds swing, as in a molecular ion, this method can overstate four-phonon scattering. The 4f levels of Pr, which scatter phonons and hold heat in a real crystal, are left out. Hydrogen's zero-point motion is large, and its effect on the force constants is left out. In our test, r²SCAN gave LiH 1.5 times its measured conductivity, and NaH 3 times a pressed pellet's.", "A separate calculation of its harmonic spectrum, by frozen waves, found no imaginary mode at its own wavevectors.", "The remaining notes are on the crystal's structure and ground state.", "Learned potentials relaxed some other structures of this formula and put them higher, and DFT didn't calculate them, so one may still be lower."]}, "run_times": {"this_property": ["Drawing of randomly displaced supercells: 3 s on 4 vCPUs (AMD EPYC).", "Our DFT code, r²SCAN single point, 68 runs: from 12 s (42 atoms, 2×2×2 k-mesh) to 22 s (56 atoms, 2×2×2 k-mesh) on 4 vCPUs (AMD EPYC), summing to 19 min.", "Our DFT code, r²SCAN single point, 22 runs: from 9 s (42 atoms, 18 k-points) to 15 s (70 atoms, 8 k-points) on 16 vCPUs (AMD EPYC), summing to 4.3 min.", "Our DFT code, r²SCAN DFPT permittivity and Born charges with their ground state (14 atoms, 96 k-points, 96-point k-mesh for the field's response in a reduced basis, 360-point k-mesh for the sum of the electric susceptibility): 51 s on 16 vCPUs (AMD EPYC).", "phono3py and FourPhonon, phonon Boltzmann transport with three-phonon scattering and randomly sampled four-phonon processes, after a fit of force constants to given forces (14 atoms, 539 three-phonon q-points): 2.3 min on 16 vCPUs (Intel Xeon).", "Together these used 3.3 vCPU-hours."]}}